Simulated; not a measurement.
{"formula": "UReB3", "space_group": "P6_3/mmc", "property": "Bader charges", "method": {"name": "r²SCAN, with Bader's analysis of the density", "program": "our DFT code", "known_error": "In our tests on over 100 crystals, our DFT code's and VASP's mean charges of an element differed by 0.01 e in the median, and by about 0.3 e at most, in perchlorates, where our DFT code's match a calculation with all the electrons."}, "notes": ["A Bader charge is not an oxidation state: in a salt it's usually smaller, and in an alloy it also counts how the atoms share the space.", "Our own script averages the atoms' charges, and gives any maximum of the density on a bond between two like atoms of a non-metal or metalloid to those atoms.", "Electrons between the atoms, as in an electride, count as an atom's unless the density has a maximum there.", "The values leave out spin–orbit coupling.", "The remaining notes are on the crystal's structure and ground state.", "A partly filled 5f shell has several states in r²SCAN, and a calculation can end in one that is up to 0.1 eV per atom above the lowest, with another gap and another ranking of the magnetic orders. In our tests, r²SCAN's volumes for metals with moments on uranium ran from 4% too small to 7% too large.", "DFT can miss strong correlation in the 5f bands of uranium, so the real states at the Fermi level may be quite different."], "caution": "The crystal's structure or ground state is in some doubt; see the notes after the results.", "structure": {"cell": {"a": 5.068, "c": 5.099}, "sites": [["U", "2c", "1/3", "2/3", 0.25], ["Re", "2a", 0, 0, 0], ["B", "6h", 0.7801, 0.5602, 0.25]], "relaxed_in": "r²SCAN", "starting_structure": "a measured one from the Crystallography Open Database"}, "values": {"mean_charges_e": {"U": 1.78, "Re": 0.25, "B": -0.68}, "mean_basin_volumes_Å3": {"U": 16.2, "Re": 14.4, "B": 8.7}}, "ground_state": {"method": "r²SCAN", "program": "our DFT code", "energy_above_hull_meV_per_atom": 0, "magnetic_order": "antiferromagnetic", "kind_of_order_is_decided_in_this_method": false}, "notes_on_the_results": {"notes": ["The remaining notes are on the crystal's structure and ground state.", "The ground state's moments on uranium are the spins alone, without the orbital moments that spin–orbit coupling brings. The real moments on uranium, and their order, may be quite different, and in many such metals they vanish.", "The magnetic order is undecided, since the lowest states are too close to rank with confidence. DFT often gives a metal weak moments that the real one lacks, so this one's may not be real.", "Spin–orbit coupling takes the ground state's density of states at the Fermi level from 0.47 to 0.75 per eV per atom. So large a change may come from a sharp peak, and is then unreliable.", "Spin–orbit coupling takes the ground state's largest spin moment from 0.51 to 0.06 μB."]}, "run_times": {"this_property": ["Our DFT code, r²SCAN single point with Bader charges (20 atoms, 500 k-points, spin-polarised): 3.1 min on 16 vCPUs (AMD EPYC)."]}}